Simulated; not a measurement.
{"formula": "C26H34Ag2N10O6", "space_group": "P-1", "property": "spin–orbit splittings at the band edges", "method": {"name": "r²SCAN with spin–orbit coupling", "program": "dft", "known_error": "In our tests on 11 semiconductors with no atom heavier than tellurium, r²SCAN's split-off energies were typically 5% under the measured ones (in Carrier and Wei, arXiv:cond-mat/0403409), while its gaps are usually too narrow, and its spin splittings have had only one test against measurement (Sakano et al., arXiv:1205.3005)."}, "notes": ["The bands, and so the gap, were made self-consistent with spin–orbit coupling, with no atom moved.", "The crystal has an inversion, which with time reversal keeps every level twofold, so no band's spins are split.", "Coordinates of k are in the reciprocal axes of the conventional cell.", "The remaining notes are on the crystal's structure and ground state.", "r²SCAN+rVV10 puts Cu's and Ag's filled d levels too high, so such a compound's gap is typically 0.6 to 1.1 eV too narrow, and can close."], "values": {"r²SCAN_gap_without_the_coupling_eV": 2.85, "r²SCAN_gap_with_the_coupling_eV": 2.82, "valence_top_at": "near k = (0.33, 0.33, 0.67)", "conduction_bottom_at": "zone-boundary point k = (0.5, 0, 0)", "valence_spin_splitting_meV": 0, "valence_spin_splitting_coefficient_α_eV_Å": 0, "conduction_spin_splitting_meV": 0, "conduction_spin_splitting_coefficient_α_eV_Å": 0}, "structure": {"cell": {"a": 8.875, "b": 9.365, "c": 9.574, "alpha": 72.39, "beta": 68.6, "gamma": 74.96}, "sites": [["Ag", "2i", 0.1777, 0.4921, 0.4459], ["C", "2i", 0.0188, 0.5806, 0.8064], ["C", "2i", 0.0319, 0.1875, 0.5268], ["C", "2i", 0.0577, 0.5371, 0.1831], ["C", "2i", 0.0714, 0.0271, 0.5042], ["C", "2i", 0.0779, 0.286, 0.1525], ["C", "2i", 0.1999, 0.5631, 0.7533], ["C", "2i", 0.2036, 0.0555, 0.8637], ["C", "2i", 0.2282, 0.5206, 0.1324], ["C", "2i", 0.2479, 0.2704, 0.1012], ["C", "2i", 0.2756, 0.9287, 0.9745], ["C", "2i", 0.3236, 0.3874, 0.0908], ["C", "2i", 0.4306, 0.6622, 0.6804], ["C", "2i", 0.4477, 0.4136, 0.688], ["O", "2i", 0.1128, 0.743, 0.4466], ["O", "2i", 0.1529, 0.2432, 0.5172], ["O", "2i", 0.3208, 0.067, 0.7128], ["N", "2i", 0.2652, 0.6832, 0.7344], ["N", "2i", 0.2831, 0.4278, 0.728], ["N", "2i", 0.4657, 0.7252, 0.3212], ["N", "2i", 0.4718, 0.4717, 0.3409], ["N", "2i", 0.4993, 0.2168, 0.3536], ["H", "2i", 0.0176, 0.3588, 0.7868], ["H", "2i", 0.017, 0.1964, 0.1598], ["H", "2i", 0.0898, 0.0306, 0.8627], ["H", "2i", 0.1186, 0.9503, 0.5966], ["H", "2i", 0.1754, 0.0243, 0.3986], ["H", "2i", 0.1757, 0.1645, 0.8955], ["H", "2i", 0.1955, 0.9216, 0.0935], ["H", "2i", 0.2658, 0.1347, 0.6388], ["H", "2i", 0.2863, 0.6127, 0.124], ["H", "2i", 0.322, 0.167, 0.0679], ["H", "2i", 0.2924, 0.8203, 0.9457], ["H", "2i", 0.3417, 0.7402, 0.3674], ["H", "2i", 0.3949, 0.9475, 0.9678], ["H", "2i", 0.3755, 0.2261, 0.3914], ["H", "2i", 0.4563, 0.3745, 0.0515], ["H", "2i", 0.4287, 0.8836, 0.6666], ["H", "2i", 0.4717, 0.1943, 0.6868]], "relaxed_in": "r²SCAN+rVV10", "starting_structure": "a measured one from the Crystallography Open Database"}, "ground_state": {"method": "r²SCAN+rVV10", "program": "dft", "energy_above_hull_meV_per_atom": 152, "magnetic_order": "none"}, "notes_on_the_results": {"notes": ["Without the coupling, neither edge is a threefold level that lies clear of the other bands, so no split-off energy is given.", "The remaining notes are on the crystal's structure and ground state.", "Its volume ends 5% smaller than in the measured structure from which it began. The calculation leaves out thermal and zero-point expansion."]}, "run_times": {"this_property": ["r²SCAN single point, 2 runs (78 atoms): 19 s (18 k-points) and 33 s (64 k-points) on 16 vCPUs (AMD EPYC).", "r²SCAN single point with band energies, 3 runs (78 atoms, 18 k-points): from 15 s (bands at 15 k-points) to 31 s (bands at 67 k-points) on 16 vCPUs, summing to 77 s.", "r²SCAN+SOC single point with band energies (78 atoms, 18 k-points, with a search for the band edges over many further k-points): 38 s on 16 vCPUs (AMD EPYC).", "Together these used 45 vCPU-minutes."]}}